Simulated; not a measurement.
{"material": "amorphous Si₀.₇Al₀.₃O₁.₈₅ on GaAs", "family": "amorphous insulators on silicon, germanium and other cubic channels", "design": {"channel": "GaAs", "host": "Si", "guest": "Al", "share": 0.3, "nitrogen": 0}, "what": "one cell of amorphous Si₀.₇Al₀.₃O₁.₈₅", "formula": "Al12O74Si28", "method": "Quenched from the melt with the learned potential PET-MAD, which also gave the vibrations, and relaxed with its cell in r²SCAN (our DFT code). The gap with vibrations is from one snapshot, so its difference from the gap at rest is noisy. A gap is at Γ. It passes over one filled level for every 20 anions, and up to as many empty ones that are spread over fewer than ten atoms. The optical permittivity is from r²SCAN in VASP.", "check_against_measurements": {"summary": "This method failed its check, against internal photoemission from one group on 12 channels and photoemission from seven groups on silicon. Between channels, a change in the insulator's conduction edge over the channel's valence edge was 0.68 eV off (root mean square), where 0.5 was allowed and predicting no change gives 0.70. A change of insulator was 0.69 eV off for electrons, against 0.64, and 0.87 for holes, against 0.92. Without silica, both were about twice as far off as predicting no change. Against internal photoemission, the conduction edges of insulators other than silica lay 0.5 eV too low on silicon, on average, and 0.5 eV too high on germanium. Barriers for holes were 0.7 eV too high on average, and Al₂O₃'s and HfO₂'s on silicon 0.9 to 2.3 eV too high. Nine of the alloy channels weren't compared, SiGe among them. The channel's gap, which the barrier for electrons subtracts, is unchecked, as are the density, the permittivity and the bonds.", "properties": {}}, "caveats": ["By our own rule, a cell is partly crystallised if its cations' strongest Bragg peak is over half a perfect crystal's. Glassy ones have 0.15 to 0.4 of it, and some lie between.", "The hybrid's gaps of these glasses can miss those of real films by about 2 eV either way. Silica's is 9.9 eV against a measured 8.9 (Afanas'ev and Stesmans, 2000)."], "quench_ps": 13.8, "partly_crystallised": false, "density_g_cm3": 2.361, "optical_permittivity_zz": 2.258, "gap_ev": {"r2scan": 4.756, "hse06": 5.839, "dielectric_dependent_pbe0": 8.582, "dielectric_dependent_pbe0_with_vibrations": 8.791}, "cations": {"Al": {"anions_around": 4.25, "median_bond_angstrom": 1.794}, "Si": {"anions_around": 4.0, "median_bond_angstrom": 1.621}}, "largest_force_left_ev_angstrom": 0.025, "structure_from_learned_potential": {"lattice_angstrom": [[11.76, 0.0, 0.0], [0.0, 11.76, 0.0], [0.0, 0.0, 11.76]], "sites_fractional": [["Si", 0.7455, 0.439, 0.7988], ["Al", 0.8189, 0.6504, 0.1421], ["Al", 0.8566, 0.5402, 0.5773], ["Al", 0.2756, 0.7779, 0.5769], ["Si", 0.5851, 0.8312, 0.9053], ["O", 0.3448, 0.498, 0.4179], ["O", 0.8754, 0.3298, 0.2835], ["O", 0.6846, 0.0608, 0.9214], ["Si", 0.9521, 0.4192, 0.2002], ["O", 0.2273, 0.469, 0.8437], ["O", 0.2646, 0.7833, 0.4241], ["O", 0.2634, 0.9387, 0.5697], ["Si", 0.3973, 0.4516, 0.0809], ["O", 0.1614, 0.8751, 0.2797], ["O", 0.0056, 0.2353, 0.8742], ["O", 0.951, 0.656, 0.5786], ["O", 0.2165, 0.658, 0.228], ["O", 0.5154, 0.6044, 0.3309], ["O", 0.345, 0.6406, 0.5993], ["Al", 0.238, 0.6398, 0.0862], ["O", 0.0579, 0.7018, 0.3796], ["Si", 0.5344, 0.5654, 0.8926], ["Al", 0.2098, 0.9351, 0.424], ["Si", 0.6961, 0.144, 0.0298], ["O", 0.9972, 0.814, 0.8715], ["O", 0.2735, 0.5013, 0.0681], ["Si", 0.081, 0.6284, 0.6292], ["O", 0.898, 0.697, 0.0277], ["O", 0.3774, 0.1646, 0.1622], ["Al", 0.3988, 0.6823, 0.747], ["O", 0.063, 0.9263, 0.4665], ["Si", 0.1751, 0.5933, 0.8481], ["Si", 0.9522, 0.1907, 0.568], ["O", 0.9667, 0.9767, 0.2526], ["O", 0.9826, 0.37, 0.079], ["O", 0.4852, 0.8833, 0.9808], ["O", 0.4672, 0.9879, 0.5221], ["Si", 0.4432, 0.055, 0.4028], ["O", 0.8458, 0.248, 0.6356], ["Si", 0.4206, 0.8272, 0.0913], ["O", 0.6817, 0.104, 0.7005], ["Si", 0.0781, 0.9389, 0.182], ["O", 0.6136, 0.9039, 0.7904], ["Si", 0.0159, 0.7499, 0.9916], ["Si", 0.2942, 0.5182, 0.544], ["O", 0.3966, 0.277, 0.7859], ["O", 0.5299, 0.706, 0.8532], ["O", 0.5329, 0.0122, 0.3056], ["O", 0.153, 0.0475, 0.1509], ["Si", 0.4371, 0.2017, 0.0461], ["Si", 0.6582, 0.0625, 0.2753], ["O", 0.663, 0.7603, 0.3535], ["O", 0.1551, 0.5419, 0.5521], ["O", 0.7753, 0.52, 0.6905], ["O", 0.6592, 0.1922, 0.3198], ["O", 0.0663, 0.595, 0.7601], ["Si", 0.1742, 0.739, 0.3228], ["O", 0.3919, 0.0543, 0.7285], ["O", 0.8771, 0.4586, 0.4652], ["O", 0.6946, 0.819, 0.9854], ["O", 0.8908, 0.9609, 0.0017], ["O", 0.3973, 0.8254, 0.6746], ["O", 0.6454, 0.2514, 0.5372], ["O", 0.7044, 0.0405, 0.1397], ["O", 0.8017, 0.2238, 0.023], ["O", 0.4312, 0.4356, 0.213], ["O", 0.3261, 0.4171, 0.6242], ["O", 0.1211, 0.649, 0.9741], ["Si", 0.5812, 0.2596, 0.4172], ["Si", 0.9543, 0.3714, 0.3915], ["Si", 0.3468, 0.1551, 0.8161], ["O", 0.3107, 0.0326, 0.3567], ["O", 0.0681, 0.8342, 0.0899], ["O", 0.3403, 0.7311, 0.0403], ["O", 0.0468, 0.1576, 0.6612], ["O", 0.0494, 0.4278, 0.3057], ["O", 0.3546, 0.924, 0.1545], ["Al", 0.7788, 0.9021, 0.0752], ["Si", 0.7705, 0.8401, 0.3316], ["Si", 0.3872, 0.9604, 0.6323], ["Si", 0.4579, 0.4803, 0.339], ["O", 0.8714, 0.8383, 0.4282], ["O", 0.265, 0.6888, 0.8087], ["O", 0.6769, 0.3273, 0.7496], ["O", 0.85, 0.4085, 0.876], ["O", 0.5753, 0.1983, 0.0605], ["O", 0.444, 0.5336, 0.7901], ["O", 0.8077, 0.812, 0.1989], ["O", 0.6774, 0.625, 0.1705], ["O", 0.4624, 0.1885, 0.4238], ["O", 0.126, 0.7569, 0.6042], ["Si", 0.7057, 0.0087, 0.7957], ["Al", 0.3435, 0.4115, 0.7695], ["Al", 0.2948, 0.0487, 0.1918], ["Si", 0.7111, 0.2323, 0.6561], ["O", 0.6571, 0.5151, 0.8742], ["O", 0.2106, 0.1567, 0.8109], ["O", 0.8952, 0.5429, 0.1975], ["O", 0.5146, 0.7761, 0.1812], ["O", 0.5494, 0.39, 0.3919], ["O", 0.4888, 0.5373, 0.0168], ["O", 0.9024, 0.0904, 0.4903], ["Al", 0.9143, 0.3075, 0.9641], ["Al", 0.0058, 0.7835, 0.4893], ["O", 0.7473, 0.978, 0.3407], ["O", 0.0416, 0.0201, 0.8357], ["Al", 0.939, 0.9853, 0.3985], ["Si", 0.939, 0.9411, 0.8738], ["Si", 0.0739, 0.1489, 0.798], ["Si", 0.5907, 0.6882, 0.2532], ["O", 0.0081, 0.2828, 0.4813], ["O", 0.8328, 0.9563, 0.7845], ["O", 0.4074, 0.3322, 0.0158], ["O", 0.3944, 0.1215, 0.9419]]}, "structure_after_r2scan": {"lattice_angstrom": [[11.791, 0.019, -0.018], [0.019, 11.768, -0.148], [-0.018, -0.148, 11.63]], "sites_fractional": [["Si", 0.7468, 0.4406, 0.8051], ["Al", 0.8208, 0.6498, 0.1433], ["Al", 0.8579, 0.5429, 0.5868], ["Al", 0.2764, 0.7767, 0.5737], ["Si", 0.5864, 0.8318, 0.9022], ["O", 0.3436, 0.4992, 0.409], ["O", 0.8741, 0.3352, 0.291], ["O", 0.6827, 0.0649, 0.9214], ["Si", 0.9509, 0.4255, 0.2112], ["O", 0.2282, 0.4668, 0.8345], ["O", 0.2649, 0.7825, 0.4201], ["O", 0.2639, 0.9372, 0.5698], ["Si", 0.397, 0.4541, 0.0752], ["O", 0.1617, 0.8749, 0.2768], ["O", 0.0051, 0.2315, 0.8848], ["O", 0.9507, 0.6587, 0.5762], ["O", 0.2131, 0.6554, 0.2228], ["O", 0.5193, 0.6037, 0.3298], ["O", 0.3453, 0.6388, 0.5941], ["Al", 0.2372, 0.6405, 0.0799], ["O", 0.057, 0.7039, 0.3763], ["Si", 0.5341, 0.567, 0.8901], ["Al", 0.2106, 0.9355, 0.4229], ["Si", 0.695, 0.1464, 0.0338], ["O", 0.9903, 0.8104, 0.869], ["O", 0.273, 0.5018, 0.0604], ["Si", 0.0818, 0.6285, 0.6225], ["O", 0.9003, 0.6863, 0.0258], ["O", 0.3724, 0.1716, 0.1632], ["Al", 0.4001, 0.6803, 0.7419], ["O", 0.0643, 0.9272, 0.4668], ["Si", 0.1763, 0.5912, 0.8409], ["Si", 0.951, 0.1862, 0.5729], ["O", 0.9674, 0.9785, 0.2529], ["O", 0.9797, 0.3771, 0.0868], ["O", 0.486, 0.8824, 0.9794], ["O", 0.4672, 0.9853, 0.5206], ["Si", 0.4424, 0.0549, 0.4035], ["O", 0.8463, 0.2494, 0.6393], ["Si", 0.4203, 0.8291, 0.0902], ["O", 0.6822, 0.1051, 0.6991], ["Si", 0.0775, 0.9388, 0.1802], ["O", 0.6145, 0.9045, 0.7876], ["Si", 0.0134, 0.7455, 0.9878], ["Si", 0.294, 0.5166, 0.537], ["O", 0.3939, 0.2741, 0.7793], ["O", 0.5314, 0.7058, 0.8487], ["O", 0.532, 0.0129, 0.3042], ["O", 0.1528, 0.0454, 0.148], ["Si", 0.4372, 0.2048, 0.0484], ["Si", 0.6569, 0.0627, 0.2768], ["O", 0.6627, 0.762, 0.3524], ["O", 0.1557, 0.5407, 0.5443], ["O", 0.7753, 0.5236, 0.6988], ["O", 0.6582, 0.1928, 0.3222], ["O", 0.0668, 0.5931, 0.7532], ["Si", 0.1726, 0.739, 0.3189], ["O", 0.3923, 0.0517, 0.73], ["O", 0.8901, 0.4489, 0.4861], ["O", 0.6959, 0.8204, 0.9825], ["O", 0.8897, 0.9611, 0.0039], ["O", 0.3989, 0.8232, 0.6717], ["O", 0.6451, 0.2572, 0.5404], ["O", 0.704, 0.0409, 0.1401], ["O", 0.8001, 0.2262, 0.0295], ["O", 0.4327, 0.437, 0.2071], ["O", 0.3282, 0.4152, 0.6144], ["O", 0.1211, 0.648, 0.9674], ["Si", 0.5793, 0.261, 0.4201], ["Si", 0.9594, 0.3654, 0.3996], ["Si", 0.3462, 0.1545, 0.8168], ["O", 0.3098, 0.0343, 0.3576], ["O", 0.0651, 0.832, 0.0872], ["O", 0.3358, 0.7358, 0.0384], ["O", 0.0448, 0.1549, 0.6678], ["O", 0.0512, 0.426, 0.3152], ["O", 0.3595, 0.9304, 0.1546], ["Al", 0.7779, 0.9038, 0.0761], ["Si", 0.7695, 0.8414, 0.3315], ["Si", 0.3882, 0.9576, 0.6316], ["Si", 0.4593, 0.4811, 0.3351], ["O", 0.872, 0.8399, 0.4268], ["O", 0.2663, 0.6859, 0.804], ["O", 0.6772, 0.3288, 0.7552], ["O", 0.8513, 0.4089, 0.8818], ["O", 0.5743, 0.1991, 0.0688], ["O", 0.446, 0.5317, 0.7847], ["O", 0.8077, 0.8125, 0.1971], ["O", 0.6786, 0.6257, 0.1656], ["O", 0.4624, 0.1882, 0.4286], ["O", 0.1278, 0.7563, 0.6017], ["Si", 0.705, 0.0106, 0.7945], ["Al", 0.3453, 0.4092, 0.7611], ["Al", 0.2936, 0.0532, 0.1908], ["Si", 0.7118, 0.2338, 0.6586], ["O", 0.6573, 0.5164, 0.8812], ["O", 0.2101, 0.1543, 0.8169], ["O", 0.896, 0.5506, 0.214], ["O", 0.5122, 0.7738, 0.1796], ["O", 0.5464, 0.3898, 0.3913], ["O", 0.4848, 0.5431, 0.0142], ["O", 0.8967, 0.0837, 0.4984], ["Al", 0.9126, 0.3088, 0.9717], ["Al", 0.0055, 0.7858, 0.4888], ["O", 0.7453, 0.9785, 0.3418], ["O", 0.0425, 0.0165, 0.8402], ["Al", 0.9401, 0.9846, 0.4001], ["Si", 0.9376, 0.94, 0.8748], ["Si", 0.0737, 0.1456, 0.8052], ["Si", 0.591, 0.6878, 0.2504], ["O", 0.0113, 0.2677, 0.4796], ["O", 0.8326, 0.959, 0.7843], ["O", 0.4114, 0.3334, 0.0102], ["O", 0.3978, 0.1229, 0.9416]]}, "run_times": ["r²SCAN and HSE06 on the channel's crystal in our DFT code (8 atoms): 46 s on 16 vCPUs (Intel Xeon).", "melt, quench and vibrations of the glass with PET-MAD, 6 runs (114 atoms): 998 to 3,211 s each on 4 vCPUs (AMD EPYC, Intel Xeon).", "r²SCAN relaxation of the glass in our DFT code, 6 runs (114 atoms): 89 to 119 s each on 16 vCPUs (AMD EPYC).", "levels of the glass in our DFT code, once with HSE06 and twice with dielectric-dependent PBE0, 6 runs (114 atoms): 182 to 553 s each on 16 vCPUs (AMD EPYC).", "melt and quench of the insulator on the channel with PET-MAD, 10 runs (251 atoms): 594 to 1,567 s each on 16 vCPUs (AMD EPYC, Intel Xeon).", "r²SCAN relaxation of the stack in our DFT code, 10 runs (251 atoms): 137 to 491 s each on 16 vCPUs (AMD EPYC, Intel Xeon)."]}